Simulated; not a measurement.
{"formula": "LaCuZn2Ga", "space_group": "Imm2", "property": "relaxed structure and formation energy", "method": {"name": "r²SCAN", "program": "dft", "known_error": "On alloys and other crystals with few anions or none in our tests, it missed measured formation enthalpies by 0.05 eV per atom and volumes by 1.5% on average. Its competing phases and elements may have used any of our builds. Put on one zero, their energies agreed within 0.13 meV per atom in nine of ten, but about one magnetic run in fifty ended in another state."}, "notes": ["A learned potential took the relaxation's first steps, and DFT finished it. No distortion of lower symmetry was looked for, except any that an order of spins or orbitals brings, so the crystal may be unstable against one.", "The hull is built from a list of measured and predicted phases of these elements, in the same method. Most of those were relaxed by a learned potential and then loosely by DFT, which in a few left the potential's cell as it was.", "In our tests the cohesive energies of 22 transition metals missed by 0.4 eV per atom on average, and a compound carries its elements' errors in proportion.", "The states at the Fermi level are averaged over about 0.1 eV.", "A label such as Zn1 counts that element's sites, in the structure's order.", "The formation energy is relative to double hcp La, fcc Cu, hcp Zn and α-Ga.", "Our list of phases has no other structure of this formula, so none was compared."], "structure": {"cell": {"a": 4.269, "b": 4.268, "c": 10.356}, "sites": [["La", "2a", 0, 0, 0], ["Cu", "2a", 0, 0, 0.377], ["Zn", "2a", 0, 0, 0.6141], ["Zn", "2b", 0, 0.5, 0.7526], ["Ga", "2b", 0, 0.5, 0.2546]], "relaxed_in": "r²SCAN", "before_relaxation": {"source": "a calculated one from the Alexandria database", "space_group": "Imm2", "cell": {"a": 4.297, "b": 4.308, "c": 10.47}, "sites": [["La", "2a", 0, 0, 0], ["Cu", "2a", 0, 0, 0.3777], ["Zn", "2a", 0, 0, 0.6131], ["Zn", "2b", 0, 0.5, 0.7521], ["Ga", "2b", 0, 0.5, 0.2547]]}}, "values": {"formation_energy_eV_per_atom": -0.405, "energy_above_hull_meV_per_atom": 55, "cohesive_energy_eV_per_atom": 3.13, "band_gap_eV": 0.0, "states_at_fermi_level_per_eV_per_atom": 0.61, "unenhanced_sommerfeld_coefficient_mJ_per_K2_per_mol_of_atoms": 1.44, "density_g_per_cm3": 7.09, "volume_Å3_per_atom": 18.87, "magnetic_order": "none", "dimensions_of_bonding": 3, "is_polar": true, "nearest_neighbours_Å": {"Cu–Zn": 2.46, "Cu–Ga": 2.48, "La–Zn": 3.24}, "neighbours": {"La": "8 Zn (4 at 3.24, 2 at 3.33 and 2 at 3.38 Å), 4 Cu at 3.28 Å and 4 Ga (2 at 3.32 and 2 at 3.39 Å)", "Cu": "3 Zn (1 at 2.46 and 2 at 2.49 Å), 2 Ga at 2.48 Å and 4 La at 3.28 Å", "Zn1": "1 Cu at 2.46 Å, 2 Zn at 2.57 Å, 2 Ga at 2.58 Å and 4 La at 3.24 Å", "Zn2": "2 Cu at 2.49 Å, 2 Zn at 2.57 Å, 4 Ga at 3.02 Å and 4 La (2 at 3.33 and 2 at 3.38 Å) [distorted cuboctahedron]", "Ga": "2 Cu at 2.48 Å, 6 Zn (2 at 2.58 and 4 at 3.02 Å) and 4 La (2 at 3.32 and 2 at 3.39 Å) [distorted cuboctahedron]"}, "lowest_mixture_of_other_formulas": [{"formula": "LaCu2Zn3", "space_group": "P6/mmm", "share_of_atoms": 0.5, "formation_energy_eV_per_atom": -0.313, "structure_is_by_analogy": true}, {"formula": "LaGa2", "space_group": "P6/mmm", "share_of_atoms": 0.3, "formation_energy_eV_per_atom": -0.819, "structure_is_from": "the Materials Project"}, {"formula": "LaCu2Zn9", "space_group": "I4_1/amd", "share_of_atoms": 0.2, "formation_energy_eV_per_atom": -0.292, "structure_is_from": "Alexandria"}], "energy_above_that_mixture_meV_per_atom": 55}, "notes_on_the_results": {"notes": ["No lower state came from starting with parallel or opposed spins."]}, "run_times": {"relaxation_and_ground_state": ["The learned potential PET-MAD, first guess at the structure, which DFT may not use (5 atoms): 12 s on 4 vCPUs (AMD EPYC).", "r²SCAN single point, 9 runs: from 7 s (5 atoms, 320 k-points, light settings) to 26 s (10 atoms, 160 k-points, spin-polarised, light settings) on 4 vCPUs (AMD EPYC), summing to 2.0 min.", "r²SCAN single point, 3 runs (10 atoms, spin-polarised, light settings): from 15 s (216 k-points) to 20 s (256 k-points) on 16 vCPUs (AMD EPYC), summing to 53 s.", "r²SCAN relaxation (5 atoms, 432 k-points, 6 steps): 21 s on 4 vCPUs (AMD EPYC).", "r²SCAN relaxation (5 atoms, 960 k-points, 5 steps): 14 s on 16 vCPUs (AMD EPYC).", "r²SCAN single point with band energies (5 atoms, 480 k-points, bands at 348 k-points): 20 s on 4 vCPUs (AMD EPYC).", "Together these used 30 vCPU-minutes."]}}